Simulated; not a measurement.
{"defect": "a dangling bond on Si, backed by one Ge, one O and one Si", "passivant": "Cl", "place": "0.6 Å into the Si₀.₅Ge₀.₅ from interface 1, the upper (001) face of Si₀.₅Ge₀.₅ under SiO₂", "stack": "HfO₂/SiO₂ on Si₀.₅Ge₀.₅(001)", "series": ["one dangling bond's passivants (at H102, a dangling bond on Si, backed by one Ge, one O and one Si) in a stack of HfO₂/SiO₂ on Si₀.₅Ge₀.₅(001), by the passivant", "Cl on the dangling bonds in a stack of HfO₂/SiO₂ on Si₀.₅Ge₀.₅(001)", "Cl, at the dangling bond that H102 leaves in a stack of HfO₂/SiO₂ on Si(001), and in stacks of the same bonding, by the channel's share of Ge"], "model": "The clean cell has 289 atoms and is 10.9 × 10.9 Å in the plane. It repeats 16 Å of Si₀.₅Ge₀.₅, 6 Å of amorphous SiO₂, 10 Å of amorphous HfO₂ and 6 Å of amorphous SiO₂, with no vacuum. The cell is a periodic stack of 16 Å of Si₀.₅Ge₀.₅(001), at Si's r²SCAN lattice in the plane, and 10 Å of amorphous HfO₂, of about 9.5 g/cm³, with 6 Å of amorphous SiO₂ between them on each side. The alloy is ordered, and its outermost plane on each face is all Si. The channel's two faces have 24 Si–O and 4 Si–H bonds, and 2 Si–Si between their own atoms. The film has just enough oxygen to close every shell. The learned potentials NEP89 and PET-MAD melted the film and cooled it over about 160 ps, with restraints that kept the faces' chosen bonds, the layers and a small dipole, and kept it from crystallising. It was chosen from several such quenches for a clean gap and a weak field in the channel, in r²SCAN, as HfO₂/SiO₂ on Si(001), whose elements were then changed. r²SCAN made and undid 12 defects in it, to let it settle, and relaxed its atoms and its period. A real interface has many local structures, and this is only one model.", "method": "Plane-wave PAW DFT in our DFT code, with waves that fade out about a cutoff of 510 eV and end at 561, the one k-point (¼, ¼, ¼) and 0.01 eV of Gaussian smearing. The meta-GGA r²SCAN and the screened hybrid HSE06 each relaxed all the atoms, at a fixed lattice. The learned potential PET-MAD, which knows no charge, relaxed 12 starts of the bare defect and 40 with the passivant, and proposed their forms. Rough neutral single points, and then the relaxed states' orbitals, suggested which charges could be stable with the Fermi level between about -1.6 and 2.5 eV on HSE06's scale below. No charge past ±4 was tried, nor past ±2 in a cell that differs from the clean one only by an O atom or an added H. r²SCAN relaxed the likeliest forms, and any that were built by rule, with the charge +1, 0 or −1 when bare and 0 with the passivant. In each charge that the passivated one held, it also relaxed any new form among the lowest two that another learned potential found from those forms and 32 or more distortions. For the passivated defect that search had two rounds, whose starts and forms are counted together, repeats included. The second had more and other distortions, and handed up to twice as many forms to r²SCAN. HSE06 relaxed the lowest of them, and further starts. Each charge's lowest state was then solved again with a free spin and a search for lower electronic states. A charge counts only if it stays at the defect, and its periodic images are removed by this study's own solution of Komsa and Pasquarello's model for layered dielectrics. The single points are only of the charges that HSE06 holds. So small a cell can't show a shallow level. A layer's band edges are calculated apart, in the same functional on a k-mesh, and lined up by the potential at its inner atoms. They are the bulk material's, and lack a thin layer's confinement, though a monolayer's are those of the lone sheet. A crystal's have r²SCAN's shift from spin–orbit coupling, which nothing else has, and a glass's lie in the tails of its bands. No energy has vibrations or temperature.", "known_errors": "Against 10 measured activation energies of H₂'s reaction with dangling bonds and of the H's loss, with zero-point terms, HSE06 was 0.35 eV off on average (16% of their size). That missed our marks, but beat predicting no change between like cases. The others' mean misses were: HISS 0.36 eV (17%), r²SCAN 0.39 eV (18%). At the Si and Ge of a channel, its barriers counted from H₂ in the gas were on average 0.33 eV too low (21%), and its energies to free an H atom 0.48 eV too high (18%). Some of the measured barriers count from H₂ dissolved in the oxide, which could move that first error by 0.1 eV (6%) either way. Those are all in Si, SiGe, SiC or SiO₂, and no other material's, passivant's or step's energy was checked. r²SCAN's anharmonic X–H stretches were on average 2.6% from 12 measured ones, some of them on free surfaces. That failed our check, as it did no better between like cases than predicting no change. Against 10 measured levels of dangling bonds at Si and SiC under SiO₂, HSE06 was 0.58 eV off on average (28% of the gap). That failed our check, as it did no better between like cases than predicting no change. On Si its +1/0 levels were on average 0.31 eV too low (28%), and its 0/−1 levels 0.13 eV too high (12%). On SiC those of a C adatom over a second-layer C, which may not be the measured centre, were 2.01 eV too high (62%). Against 46 measured levels of main-group defects in bulk crystals, placed in the middle of such stacks' channels, HSE06 gave a value for 43, and was 0.13 eV off on average (7% of the gap). That missed our marks, but beat predicting no change between like cases. Against 24 measured levels of transition metals placed likewise, HSE06 was 0.18 eV off on average (13% of the gap). That passed our check. Against 9 measured levels in insulators, which are less surely assigned, HSE06 gave a value for 7, and was 0.54 eV off on average (8% of the insulator's calculated gap), mostly too low. That missed our marks, but beat predicting no change between like cases. Against 36 measured valence offsets at insulators, HSE06 was 0.73 eV off on average (36% of their size), mostly too low. That missed our marks, but beat predicting no change between like cases. HSE06's isotropic hyperfine couplings were a median of 22% from 9 measured ones. That missed our marks, but beat predicting no change between like cases. This stack's HSE06 barrier for holes from amorphous HfO₂ into amorphous SiO₂, as a mean over its interfaces, is 0.54 eV (53%) under the median of 2 laboratories' measurements. This stack's HSE06 barrier for electrons from Si₀.₅Ge₀.₅ into amorphous SiO₂, as a mean over its interfaces, is 0.75 eV (24%) under one laboratory's measurement. A 4×4 k-mesh moved r²SCAN's formation energies of seven defects by up to 0.03 eV (about 1%) in a stack on Si that is 12 Å wide, and a Si vacancy's by 0.18 eV (about 5%) in one of 11 Å. The search for forms had one round unless the method says two, and it can miss a lower one, above all in a glass. After one round, a harder search put some charge over 0.1 eV lower in r²SCAN in 18 of 70 random defects, by 0.55 eV on average (19% of those formation energies) and up to 1.3. After two, a third round did so in 8 of 50 others, by 0.47 eV on average (23% of those formation energies) and up to 1.0. A state with fewer than two unpaired electrons had our DFT code's light search for lower electronic states, and its standard one lowered none of 180 such states. In 139 defects, VASP's r²SCAN levels on the same structures differed by 0.02 eV on average (0.8% of the first layer's HSE06 gap). In 73 cases drawn at random, a wider search from another seed found a passivated form over 0.1 eV lower in r²SCAN for 21, by up to 3.44 eV (74% of its binding energy). In 69 cases, VASP's r²SCAN binding energy on the same structures differed by 0.03 eV on average (0.5%).", "notes": ["The stack was built round an H atom at this site, so a larger passivant may have less room than one that was there as the insulator grew.", "In each charge the search preferred forms in which the passivant stays as a cap on that atom. One with other bonds can be lower.", "Bare: At a level outside the gap of Si₀.₅Ge₀.₅, one of the two charges would in time give its carrier to those bands. It stays at the defect here, since this thin cell's gap is wider or its own atoms hold it.", "With the passivant: No other charge was run, as no form had an orbital at the defect that could take one in that range. This cell can't show a shallow level."], "conventions": "Edges, levels and orbitals count from each functional's own valence edge of Si₀.₅Ge₀.₅, where that layer comes nearest to the bare defect. A built-in field makes that edge vary with depth, which moves any energy that changes the charge. A binding energy is what it takes to remove the passivant, and a reaction energy is negative where passivation gives energy off. An energy at an edge or at mid-gap has the Fermi level there in Si₀.₅Ge₀.₅, and each defect in its lowest held charge. Atoms keep their numbers in the clean stack, added ones follow those, and z runs across the layers. Each near atom is at its periodic image nearest the defect, so a bond may cross the cell's edge. An IAO charge is an atom's charge in our DFT code's intrinsic atomic orbitals.", "band_edges_eV": {"HSE06": {"Si₀.₅Ge₀.₅": {"valence": 0.0, "conduction": 0.74}, "amorphous SiO₂": {"valence": -4.49, "conduction": 2.98}, "amorphous HfO₂": {"valence": -3.71, "conduction": 1.85}}, "HISS": {"Si₀.₅Ge₀.₅": {"valence": 0.0, "conduction": 0.98}, "amorphous SiO₂": {"valence": -5.02, "conduction": 3.52}, "amorphous HfO₂": {"valence": -4.18, "conduction": 2.18}}, "TASK": {"Si₀.₅Ge₀.₅": {"valence": 0.0, "conduction": 0.72}, "amorphous SiO₂": {"valence": -4.26, "conduction": 4.24}, "amorphous HfO₂": {"valence": -3.42, "conduction": 1.9}}, "r²SCAN": {"Si₀.₅Ge₀.₅": {"valence": 0.0, "conduction": 0.42}, "amorphous SiO₂": {"valence": -3.86, "conduction": 2.5}, "amorphous HfO₂": {"valence": -3.15, "conduction": 1.29}}, "G₀W₀ from HSE06, in the bulk crystal, on HSE06's scale, with no like correction to the defect's levels": {"known_error": "G₀W₀'s edges aren't shown to be better than the hybrids'. It has no vertex terms or vibrations, its gap of Si is 1.41 eV, or 26% over the 1.12 measured at room temperature, and a start from r²SCAN made seven crystals' gaps 6 to 15% narrower.", "Si₀.₅Ge₀.₅": {"valence": -0.55, "conduction": 0.43}}}, "binding_energy_eV": {"against a free Cl atom": {"with both in charge 0": {"HSE06": 3.8, "HISS": 3.87, "r²SCAN": 3.97}, "at the valence edge": {"HSE06": 3.8, "HISS": 3.82, "r²SCAN": 3.97}, "at mid-gap": {"HSE06": 3.8, "HISS": 3.87, "r²SCAN": 3.97}, "at the conduction edge": {"HSE06": 3.8, "HISS": 3.87, "r²SCAN": 3.97}}}, "reaction_energy_at_mid-gap_eV": {"exchanging atoms with Cl₂ molecules": {"HSE06": -2.49, "HISS": -2.66, "r²SCAN": -2.68}, "from HCl, giving off 1/2 H₂": {"HSE06": -1.52, "HISS": -1.64, "r²SCAN": -1.71}}, "effect on the gap of Si₀.₅Ge₀.₅": {"bare, it is neutral across the gap; with the passivant, it is neutral across the gap": ["HSE06", "r²SCAN"], "bare, it has a deep level in the gap; with the passivant, it is neutral across the gap": ["HISS"]}, "lowest_held_charges_as_the_Fermi_level_rises_through_that_gap": {"bare": {"HSE06": ["0"], "HISS": ["+1", "0"], "TASK": ["0"], "r²SCAN": ["0"]}, "passivated": {"HSE06": ["0"], "HISS": ["0"], "r²SCAN": ["0"]}}, "charge_transition_levels_eV": {"bare": {"+1/0": {"HSE06": -0.01, "HISS": 0.05, "TASK": -0.22, "r²SCAN": -0.26}, "0/−1": {"HSE06": 0.83, "HISS": 1.13, "TASK": 0.8, "r²SCAN": 0.6}}, "passivated": "No deep level was found."}, "agreement_of_the_functionals": {"spread_of_the_binding_energy_at_mid-gap": "0.17 eV, or 4% of HSE06's binding energy", "all_give_the_reaction_with_the_elements_one_sign": true, "all_give_one_effect_on_the_gap": false}, "bare_at_mid-gap_in_HSE06": [{"charge": "0", "net_spin_moment_mu_B": 1, "atoms": [{"atom": "Si91", "bonds_angstrom": {"O97": 1.661, "Si88": 2.328, "Ge81": 2.351}, "bond_angles_degrees": [107.2, 107.5, 112.0], "iao_charge": 0.54, "iao_charge_in_the_clean_stack": 0.69}], "largest_move_of_a_host_atom_angstrom": {"within 5 Å": 0.07, "beyond": 0.04}, "hirshfeld_spins": {"Si91": 0.55}, "hyperfine_couplings_MHz": [{"atom": "Si91", "isotope": "Si-29", "isotropic": -494.7, "principal_values": [-626.2, -430.6, -427.4]}, {"atom": "Si88", "isotope": "Si-29", "isotropic": -34.6, "principal_values": [-48.7, -28.5, -26.6]}, {"atom": "O97", "isotope": "O-17", "isotropic": -26.0, "principal_values": [-39.0, -19.9, -19.2]}, {"atom": "Si80", "isotope": "Si-29", "isotropic": -27.0, "principal_values": [-33.9, -24.4, -22.8]}], "localised_orbitals": [{"eV": -0.42, "spin": "up", "filling": 1.0, "share_on_the_near_atoms": 0.74, "largest_shares": {"Si91": 0.37, "Ge81": 0.08, "Si88": 0.07}}], "included_correction_for_periodic_images_eV": 0.0}], "passivated_in_HSE06": [{"charge": "0", "net_spin_moment_mu_B": 0, "atoms": [{"atom": "Cl290", "bonds_angstrom": {"Si91": 2.074}, "iao_charge": -0.28}, {"atom": "Si91", "bonds_angstrom": {"O97": 1.653, "Cl290": 2.074, "Si88": 2.309, "Ge81": 2.32}, "bond_angles_degrees": [98.5, 104.4, 108.6, 110.1, 116.8, 118.5], "iao_charge": 0.85, "iao_charge_in_the_clean_stack": 0.69}], "new_bonds_angstrom": {"Si91–Cl290": 2.07}, "largest_move_of_a_host_atom_angstrom": {"within 5 Å": 0.18, "beyond": 0.06}, "included_correction_for_periodic_images_eV": 0.0, "near_atoms_angstrom": {"Si91": [-0.66, -0.52, -0.61], "Cl290": [0.66, 0.52, 0.61], "O97": [-1.7, -1.57, 0.13], "Ge81": [0.91, -1.7, -1.86], "Si88": [-1.89, 1.12, -1.66], "O129": [-1.5, 0.22, 2.58], "O272": [0.41, -1.76, 2.64], "O101": [2.4, -2.4, 0.93], "Si217": [-1.02, -1.21, 3.21], "Si175": [-1.72, 1.81, 2.74], "O205": [-0.29, 2.57, 2.78], "O103": [1.91, 3.12, 1.27], "Si119": [1.94, -2.33, 2.48], "Si94": [-2.83, -2.7, -0.29], "Ge84": [3.54, 1.19, -1.38], "Si92": [2.62, 3.13, -0.24], "Si275": [0.65, 3.71, 2.12], "Si80": [-3.27, -0.24, -2.99], "Ge73": [-0.52, -3.12, -3.13]}}], "run_times": ["r²SCAN relaxation in our DFT code, 8 runs (288 to 289 atoms): 192 to 660 s each on 16 vCPUs (AMD EPYC, Intel Xeon).", "search of the defect's forms with the learned potential PET-MAD, 3 runs (288 to 289 atoms): 223 to 517 s each on 16 vCPUs (AMD EPYC, Intel Xeon).", "r²SCAN single point with a search for lower states in our DFT code, 5 runs (288 to 289 atoms): 232 to 1,194 s each on 32 vCPUs (AMD EPYC, Intel Xeon).", "r²SCAN rough single points on the proposed forms in our DFT code, 3 runs (288 to 289 atoms): 286 to 657 s each on 16 vCPUs (Intel Xeon).", "r²SCAN relaxation in our DFT code, 2 runs (288 atoms): 285 to 809 s each on 32 vCPUs (AMD EPYC, Intel Xeon).", "HSE06 relaxation in our DFT code, 4 runs (288 to 289 atoms): 28 to 46 s each on one H200.", "HSE06 single point with a search for lower states in our DFT code, 4 runs (288 to 289 atoms): 79 to 83 s each on one H200.", "HISS single point with a search for lower states in our DFT code, 4 runs (288 to 289 atoms): 82 to 107 s each on one H200.", "TASK single point with a search for lower states in our DFT code, 4 runs (288 to 289 atoms): 223 to 1,350 s each on 32 vCPUs (AMD EPYC, Intel Xeon).", "relaxations with a learned potential, and not DFT, 2 runs (289 atoms): 5 to 8 s each on one shared H100.", "HSE06 relaxation in our DFT code (289 atoms): 2,345 s on 32 vCPUs (Intel Xeon).", "HSE06 single point with a search for lower states in our DFT code (289 atoms): 86 s on one H100.", "HISS single point with a search for lower states in our DFT code (289 atoms): 1,726 s on 60 vCPUs (AMD EPYC)."]}